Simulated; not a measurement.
{"formula": "Tl3Sc2UTe6", "space_group": "C2/m", "property": "orbital make-up of the electronic states", "method": {"name": "r²SCAN+rVV10, with Löwdin's projections of the states", "program": "our DFT code", "known_error": "In our tests on 61 crystals, our DFT code and VASP agreed within 0.05 eV on a centre and 1 point on a share nine times in ten, but another choice of orbitals often changes a share by 10 to 60% of itself, and typically moves a centre by 0.1 eV, or by 0.3 for an early metal's d and 0.7 for a metal's p."}, "notes": ["Our DFT code projects the states on free atoms' orbitals, made orthogonal by Löwdin's method, and our own script averages over energy, so counts and shares are approximate.", "A shell's centre is the mean energy of the middle 80% of its filled states, over all its element's atoms, and its marks are the means around their 10% and 90% points. Its count includes its share of the bonds, so a formally empty shell has one too.", "Energies are from the valence-band top, and states are counted down to −12 eV, or −17 for Tl 6s, Tl 6p, Sc 3d, U 6d, Te 5s and Te 5p. A shell may have gaps between its marks, so its centre is a mean and needn't be a level. Weight in a distant band can pull a mark far out, and the centre too.", "In reality the 5f states of U are much changed by spin–orbit coupling and by correlation, which are left out, so their figures are only a rough guide.", "The shares of the highest filled and the lowest empty state are means over any states that are degenerate with them. Those within 0.3 eV can differ, since a flatter band nearby can outweigh that state.", "The rest of the states lies in shells that aren't named, such as most elements' outer s, or in no orbital, as between the atoms. Most metals' empty p shells aren't projected on, so their neighbours' counts and shares take in part of that weight.", "The d shells of Sc and U are wide enough to take in part of the neighbours' states, so their weight in the filled states can be too high.", "These states are calculated without spin–orbit coupling, which would split Te 5p and Tl 6p.", "The remaining notes are on the crystal's structure and ground state.", "A partly filled 5f shell has several states in r²SCAN, and a calculation can end in one that is up to 0.1 eV per atom above the lowest, with another gap and another ranking of the magnetic orders.", "The ground state's moments on uranium are the spins alone, without the orbital moments that spin–orbit coupling brings. The real moments on uranium, and their order, may be quite different, or they may vanish.", "With moments on an open 5f shell, the gap in r²SCAN+rVV10 was typically one to two thirds of HSE06's in our tests, both without spin–orbit coupling, which may narrow them.", "With spin–orbit coupling a gap in r²SCAN+rVV10 is usually too narrow, so it needn't be nearer the real one than the gap without.", "r²SCAN+rVV10 can choose the wrong magnetic order, or give one to a crystal that really has none."], "caution": "The crystal's structure or ground state is in some doubt; see the notes after the results.", "structure": {"cell": {"a": 7.5, "b": 12.96, "c": 8.446, "beta": 107.2}, "sites": [["Tl", "2a", 0, 0, 0], ["Tl", "4g", 0, 0.3406, 0], ["Sc", "4h", 0, 0.1677, 0.5], ["U", "2d", 0, 0.5, 0.5], ["Te", "4i", 0.2166, 0, 0.7058], ["Te", "8j", 0.2464, 0.3244, 0.7119]], "relaxed_in": "r²SCAN+rVV10", "starting_structure": "a calculated one from the Alexandria database"}, "values": {"filled_shells": {"Tl 6s": {"electrons_per_atom": 1.9, "centre_eV": -5.51, "lower_mark_eV": -6.8, "upper_mark_eV": -1.8}, "Tl 6p": {"electrons_per_atom": 1.1, "centre_eV": null, "lower_mark_eV": null, "upper_mark_eV": -2.1}, "Sc 3d": {"electrons_per_atom": 1.7, "centre_eV": -2.63, "lower_mark_eV": null, "upper_mark_eV": -1.3}, "U 6d": {"electrons_per_atom": 2.1, "centre_eV": null, "lower_mark_eV": null, "upper_mark_eV": -1.8}, "U 5f": {"electrons_per_atom": 3.2, "centre_eV": -0.23, "lower_mark_eV": -1.8, "upper_mark_eV": 0.0}, "Te 5s": {"electrons_per_atom": 1.7, "centre_eV": -11.29, "lower_mark_eV": -12.1, "upper_mark_eV": -9.8}, "Te 5p": {"electrons_per_atom": 4.5, "centre_eV": -2.8, "lower_mark_eV": -4.7, "upper_mark_eV": -1.5}}, "shares_within_0.3_eV_of_the_valence_band_top_percent": {"U 5f": 86, "Te 5p": 6, "Sc 3d": 5, "Tl 6p": 1, "the rest": 1}, "shares_within_0.3_eV_of_the_conduction_band_bottom_percent": {"Sc 3d": 63, "U 6d": 17, "Te 5p": 6, "Tl 6p": 3, "U 5f": 2, "Te 5s": 1, "the rest": 7}, "shares_of_the_highest_filled_state_percent": {"U 5f": 71, "Te 5p": 21, "Tl 6s": 3, "Sc 3d": 3, "Tl 6p": 1, "the rest": 1}, "shares_of_the_lowest_empty_state_percent": {"Sc 3d": 63, "U 6d": 20, "Te 5p": 6, "Tl 6p": 2, "Te 5s": 1, "the rest": 8}}, "ground_state": {"method": "r²SCAN+rVV10", "program": "our DFT code", "energy_above_hull_meV_per_atom": 10, "magnetic_order": "antiferromagnetic"}, "notes_on_the_results": {"notes": ["Part of Tl 6p lies far down, among the s bands, which pull its lower mark down to −11.4 eV, and can pull its centre too, which comes out at −4.80 eV, so neither is given as a value.", "Part of U 6d lies far down, among the s bands, which pull its lower mark down to −11.2 eV, and can pull its centre too, which comes out at −3.92 eV, so neither is given as a value.", "Part of Sc 3d lies far down, among the s bands, which pull its lower mark down to −6.9 eV, so that isn't given as a value.", "The remaining notes are on the crystal's structure and ground state.", "The ground state's band edges weren't searched for again with spin–orbit coupling, so its gap with that may be too wide."]}, "run_times": {"this_property": ["Our DFT code, r²SCAN+rVV10 single point with density of states (24 atoms, 48 k-points, 280-point k-mesh for the density of states, spin-polarised): 30 min on 16 vCPUs (Intel Xeon)."]}}